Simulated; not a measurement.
{"formula": "AgZnGaSe3", "space_group": "Cm", "property": "band gap under pressure", "method": {"name": "r²SCAN+rVV10, from cells of slightly less and more volume with the shape and atoms relaxed, at 0 K", "program": "dft", "known_error": "In our tests of r²SCAN on nine mostly stiff crystals without moments, the gap's dE/d ln V was on average 1.0 eV from the measured one and its dE/dP 7 meV per GPa, though a soft crystal's error per GPa can be many times that."}, "notes": ["The remaining notes are on the crystal's structure and ground state.", "r²SCAN+rVV10 puts Cu's and Ag's filled d levels too high, so such a compound's gap is typically 0.6 to 1.1 eV too narrow, and can close."], "values": {"gap_slope_with_pressure_meV_per_GPa": 50.6, "gap_slope_with_log_volume_eV": -3.17, "least_direct_gap_slope_with_log_volume_eV": -3.17, "hydrostatic_bulk_modulus_GPa": 62.6}, "structure": {"cell": {"a": 13.524, "b": 3.984, "c": 5.9, "beta": 116.03}, "sites": [["Ag", "2a", 0, 0, 0], ["Zn", "2a", 0.3318, 0, 0.345], ["Ga", "2a", 0.6635, 0, 0.6589], ["Se", "2a", 0.1752, 0, 0.9169], ["Se", "2a", 0.4972, 0, 0.2873], ["Se", "2a", 0.8212, 0, 0.5713]], "relaxed_in": "r²SCAN+rVV10", "starting_structure": "a calculated one, made by putting other elements into a structure from the Materials Project or the Crystallography Open Database and relaxing it with the learned potential PET-OMat"}, "ground_state": {"method": "r²SCAN+rVV10", "program": "dft", "energy_above_hull_meV_per_atom": 21, "band_gap_eV": 0.55, "magnetic_order": "none"}, "notes_on_the_results": {"notes": ["With 2% less and more volume (steps of 0.02 in ln V), and the shape and atoms relaxed, the pressure changes by +1.31 and −1.19 GPa, which is a bulk modulus of 62.6 GPa. Each 1% of volume changes a by 0.29%, b by 0.40% and c by 0.29%, and the angles too.", "The r²SCAN+rVV10 gap changes by +65 meV when squeezed and by −62 meV when stretched, so dE/d ln V is −3.17 eV and dE/dP is 50.6 meV per GPa.", "The least direct gap changes by +65 meV when squeezed and by −62 meV when stretched, so its dE/d ln V is −3.17 eV and its dE/dP is 50.6 meV per GPa."]}, "run_times": {"this_property": ["r²SCAN+rVV10 relaxation in a fixed cell, 7 runs (6 atoms, 315 k-points): from 10 s (1 step) to 26 s (5 steps) on 16 vCPUs (AMD EPYC), summing to 2.1 min.", "r²SCAN+rVV10 single point with band energies, 3 runs (6 atoms, 160 k-points, bands at 75 k-points): 15 to 20 s each on 4 vCPUs (AMD EPYC), summing to 51 s.", "Together these used 38 vCPU-minutes."]}}